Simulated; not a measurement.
{"formula": "CaEu2Al2Ge4", "space_group": "C2/m", "property": "plasma frequency and Fermi velocity", "method": {"name": "r²SCAN", "program": "The DFT code and BoltzTraP2 26.3.1", "known_error": "In our tests on 28 metals, its plasma frequencies missed the measured ones by 13% in the median and were mostly too high, most of all in the magnets Fe and FeSn, at 1.7 and 2.6 times the measured."}, "notes": ["BoltzTraP2 interpolated the bands from 2378 irreducible k-points. The sums over the Fermi surface are at 300 K, without spin–orbit coupling. The plasma frequency is Drude's, unscreened. All electrons are taken to have one mean free path λ, which isn't calculated. Correlations that make electrons heavier are left out.", "These are the figures of the magnetic order that is given, and can change much with that order.", "The remaining notes are on the crystal's structure and ground state.", "r²SCAN puts Eu's filled 4f levels too high, which narrows the gap of a compound of divalent Eu or closes it, and its volume can be 5% too small.", "r²SCAN can choose the wrong magnetic order in a metal."], "caution": "Some of these results are doubtful; see the notes after them.", "structure": {"cell": {"a": 12.176, "b": 4.139, "c": 8.689, "beta": 110.82}, "sites": [["Ca", "2a", 0, 0, 0], ["Eu", "4i", 0.3932, 0, 0.314], ["Al", "4i", 0.296, 0, 0.6481], ["Ge", "4i", 0.1, 0, 0.3858], ["Ge", "4i", 0.29, 0, 0.9451]], "relaxed_in": "r²SCAN", "starting_structure": "a calculated one from the Open Quantum Materials Database"}, "values": {"plasma_frequency_eV": 0.94, "rms_fermi_velocity_1e5_m_per_s": 2.4, "resistivity_times_mean_free_path_1e-16_ohm_m2": 155, "lowest_plasma_frequency_eV": 0.68, "highest_plasma_frequency_eV": 1.23, "resistivity_times_mean_free_path_along_best_axis_1e-16_ohm_m2": 100, "resistivity_times_mean_free_path_along_worst_axis_1e-16_ohm_m2": 262, "spin_polarisation_of_current_percent": 53}, "ground_state": {"method": "r²SCAN", "program": "dft", "energy_above_hull_meV_per_atom": 16, "magnetic_order": "ferromagnetic"}, "notes_on_the_results": {"notes": ["The plasma frequency is 1.23 eV along b, 0.81 along [10−1] and 0.68 at 20° from [101], with a root mean square of 0.94.", "The resistivity times λ is 100 × 10⁻¹⁶ Ω m² along b, 180 at 4° from [10−1] and 262 at 16° from [101], with a harmonic mean of 155.", "The mean plasma frequency is 0.82 eV for the majority spin and 0.45 eV for the minority spin, which add in squares. In these sums the two spins have 0.12 and 0.02 states per eV and atom, with root-mean-square velocities of 2.23 and 3.38 × 10⁵ m/s. With one relaxation time, the current's spin polarisation is 53%, in favour of the majority spin.", "In this method it has few carriers, whose number rests on a slight overlap of the bands, so these figures are only rough."]}, "run_times": {"this_property": ["r²SCAN single point with band energies, 11 runs (9 atoms, 480 k-points, spin-polarised): from 20 s (bands at 320 k-points) to 65 s (bands at 314 k-points) on 16 vCPUs, summing to 7.0 min.", "BoltzTraP2, band interpolation and Boltzmann transport, 4 runs (9 atoms, 20 bands): from 6 s (111 irreducible k-points) to 35 s (2,378 irreducible k-points) on 4 vCPUs (AMD EPYC), summing to 59 s.", "Together these used 1.9 vCPU-hours."]}}